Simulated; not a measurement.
{"fragment": "NH2", "formula": "H2N", "covered_by": "(Cp)*, 4 in the cell, or 2.4 a nm²", "abbreviations": {"Cp": "cyclopentadienyl, C5H5"}, "face": "Mo(321)", "about": "Part of a network of reactions for the thermal atomic layer deposition of Mo on itself. The slab was cut from the crystal at rev-vdW-DF2's lattice (a = 3.149 Å), and is 8.2 Å thick, with its lowest 45% of atoms held. It has narrow (110) terraces, between close-packed steps. In rev-vdW-DF2's tests of this slab with Cl, CO and an adatom, a finer k-mesh than the energies' moved an energy of adsorption by up to 0.02 eV (0.9%), a wider cell (where the site was the same) by 0.010 eV (0.5%), and more held layers by 0.007 eV (0.4%), where the percentages are of those energies' mean size.", "method": "Plane-wave PAW DFT in our DFT code. rev-vdW-DF2 made the structures and vibrations, from starts that learned potentials proposed, and r²SCAN+rVV10, optB88-vdW and RPBE are single points on those structures. optB88-vdW is close kin to rev-vdW-DF2, so their agreement shows little. RPBE has no dispersion, so it binds large fragments too weakly, to the slab and to each other. A star marks what is adsorbed. Energies are electronic, with no zero-point energy unless they say so. PET-MAD ran with D3 dispersion. The slab is Mo99, with its lowest 45 atoms held, in a cell of 1.67 nm² by 25 Å, with a dipole correction. Its k-mesh is 2×2 shifted for structures and 2×2 shifted for energies, which are extrapolated from a Gaussian smearing of 0.2 eV. Each energy had a search for lower electronic states. rev-vdW-DF2's also tested for a magnet, and the other methods have spin only where it found one. In a bond or a structure the slab's atoms are marked (s) and the layer's (l), and z is from the slab's highest atom under the layer alone. Atoms count as bonded within 1.22 times the sum of their covalent radii plus 0.1 Å, and hollows of different stacking aren't told apart. Wavenumbers are with the slab held still, so by the reduced mass the stretch of a bond to one of its atoms is too low, by up to about half where that atom is much the lighter. The layer is held still too, so the stretch of a heavy atom's bond to one of its light atoms can be several times too low. The layer's copies are spectators, and whatever the equation names is added to them. Every structure has that same count, which stay whole on the slab but are arranged anew, and its energy is taken against the layer alone, as its own search arranged it, which needn't be the lowest way. What is added can squeeze the spectators into the rest of a small cell, which can cost more than on a wide face at this coverage. Only a metal atom that is added, bare or in a complex, may bond to spectators, and not if one of its ligands is their like. Any other bond to one counts as another species, and so as another step. Whether such a layer would form, or last at a process's temperature, isn't tested here.", "the_layer_alone_in_rev-vdW-DF2": {"copies_by_their_bonds": {"C to 1 Mo; C to 2 Mo (×4)": 2, "C to 1 Mo (×4); C to 2 Mo": 2}}, "known_errors": ["Against 9 binding energies of H, O and small molecules on Ru, Rh and Ir, derived from measurements, the mean absolute error was 0.33 eV (29% of the mean size) in rev-vdW-DF2, 0.49 (43%) in r²SCAN+rVV10, 0.33 (29%) in optB88-vdW and 0.29 (25%) in RPBE. In rev-vdW-DF2, all of them were too strong. RPBE's error is mostly that of NH₃ and two alkanes, which it binds too weakly or not at all. In rev-vdW-DF2, 7 differences between them of over 0.2 eV (0.61 on average) were 25% off, and 100% had the right sign. So rev-vdW-DF2 missed our pass mark (0.2 eV and 25%, with differences under 50% off and 85% right in sign). Trends between faces are barely tested. No measured case had a halogen, a precursor or a large ligand, or was on Mo or a compound.", "That check is of clean faces. Among spectators only two values were checked, water's binding among O on Ru and CO's barrier to burning among O on Rh (with 0.44 of a layer, against the measured 0.5), and the mean absolute error was 0.18 eV (20% of the mean size) in rev-vdW-DF2, 0.33 (37%) in r²SCAN+rVV10, 0.18 (21%) in optB88-vdW and 0.27 (30%) in RPBE. These are too few for a pass.", "A lower arrangement may exist. A fragment that is no step's reactant has seldom had such a start.", "Of 161 random states and tops on covered faces, a search twice as long from another seed found one lower by over 0.1 eV for 29 (18%), by 1.12 eV at most, and only a higher one for 25. It found one for 1 of the 2 that had none.", "In 14 random cases with no spin in the narrower cells, VASP's r²SCAN+rVV10 gave the saddles' heights over their two ends within 0.008 eV of this program's on average (1.0% of their mean size), and 0.04 eV at worst."], "search": "The learned potential PET-MAD relaxed 65 starts, and then 32 changes to the lowest. Some were set aside, as a spectator broke up (8 starts); it bonded to a spectator (4 starts). Another learned potential relaxed the lowest again. DFT relaxed 4 of the proposed structures.", "reaction": "NH3(g) → NH2* + 0.5 H2(g)", "its_energy_eV": {"covered": {"rev-vdW-DF2": -1.39, "r²SCAN+rVV10": -1.54, "optB88-vdW": -1.44, "RPBE": -0.88, "range": "0.66 eV, 50% of their mean size (0.15 eV without RPBE)", "signs": "agree"}, "clean": {"rev-vdW-DF2": -1.72, "r²SCAN+rVV10": -1.87, "optB88-vdW": -1.75, "RPBE": -1.31}}, "rise_from_the_clean_face_eV": {"rev-vdW-DF2": 0.33, "r²SCAN+rVV10": 0.33, "optB88-vdW": 0.3, "RPBE": 0.43, "range": "0.13 eV, 37% of their mean size (0.03 eV without RPBE)", "signs": "agree"}, "in_rev-vdW-DF2": {"bonded": "N to 2 Mo", "bonded_on_the_clean_face": "N to 2 Mo", "bonds_to_the_slab_Å": {"N1–Mo(s)": [2.15, 2.18]}, "own_bonds_Å": {"N1–H2": 1.02, "N1–H3": 1.03}, "bader_charge_e": -0.53, "bader_charges_e": {"N1": -1.2, "H2": 0.34, "H3": 0.33}, "work_function_eV": {"the_layer_alone": 3.48, "with_it": 3.38}, "wavenumbers_cm-1": "105 338 467 542 666 671 1465 3325 3407", "to_the_nearest_spectators_Å": ["N1–H(l) 2.77", "N1–H(l) 2.77", "H2–H(l) 2.97"], "structure_Å": "N1 0.00 0.00 1.45; H2 -0.47 0.84 1.80; H3 0.31 -0.55 2.26; Mo(s) -1.02 -1.01 -0.19; Mo(s) 1.32 0.28 -0.22; H(l) 1.71 1.94 2.43; H(l) -2.70 -0.12 2.03; H(l) -1.48 3.64 1.80"}, "notes": ["Some of the clean face's values are from a cell of another width."], "run_times": ["a search for a fragment's layers with the learned potential PET-MAD (189 atoms): 6,942 s on 16 vCPUs (AMD EPYC).", "anneals by molecular dynamics, and relaxations with a learned potential, and not DFT (139 atoms): 116 s on one shared H100.", "relaxations with a learned potential, and not DFT, 2 runs (139 to 142 atoms): 2 s each on one shared H100.", "rev-vdW-DF2 relaxation of a slab in our DFT code, 9 runs (139 to 142 atoms): 289 to 945 s each on 16 vCPUs (AMD EPYC, Intel Xeon).", "rev-vdW-DF2 single point on a slab in our DFT code, with a search for lower electronic states, 6 runs (139 to 142 atoms): 64 to 843 s each on 16 vCPUs (AMD EPYC, Intel Xeon).", "a search for a fragment's poses with the learned potential PET-MAD (102 atoms): 93 s on 16 vCPUs (Intel Xeon).", "a search for a fragment's poses among spectators with the learned potential PET-MAD (142 atoms): 505 s on 16 vCPUs (AMD EPYC).", "r²SCAN+rVV10 single point on a slab in our DFT code, with a search for lower electronic states, 3 runs (139 to 142 atoms): 287 to 942 s each on 16 vCPUs (AMD EPYC, Intel Xeon).", "optB88-vdW single point on a slab in our DFT code, with a search for lower electronic states, 3 runs (139 to 142 atoms): 95 to 312 s each on 16 vCPUs (AMD EPYC, Intel Xeon).", "RPBE single point on a slab in our DFT code, with a search for lower electronic states, 3 runs (139 to 142 atoms): 50 to 71 s each on 16 vCPUs (AMD EPYC).", "rev-vdW-DF2 force constants of an adsorbate by finite differences in our DFT code (142 atoms): 846 s on 16 vCPUs (AMD EPYC)."]}